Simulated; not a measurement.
{"formula": "Rb4PuO4", "space_group": "C2/m", "property": "Bader charges", "method": {"name": "r²SCAN+rVV10, with Bader's analysis of the density", "program": "our DFT code", "known_error": "In our tests on over 100 crystals, our DFT code's and VASP's mean charges of an element differed by 0.01 e in the median, and by about 0.3 e at most, in perchlorates, where our DFT code's match a calculation with all the electrons."}, "notes": ["Sites are numbered by element in the order of the structure's list, and are given only where an element's atoms differ by 0.05 e or more.", "A Bader charge is not an oxidation state: in a salt it's usually smaller, and in an alloy it also counts how the atoms share the space.", "Our own script averages the atoms' charges, and gives any maximum of the density on a bond between two like atoms of a non-metal or metalloid to those atoms.", "Electrons between the atoms, as in an electride, count as an atom's unless the density has a maximum there.", "The values leave out spin–orbit coupling.", "The remaining notes are on the crystal's structure and ground state.", "A partly filled 5f shell has several states in r²SCAN, and a calculation can end in one that is up to 0.1 eV per atom above the lowest, with another gap and another ranking of the magnetic orders.", "r²SCAN+rVV10 can give a metal moments that are too large, or that the real one lacks, and can choose the wrong order."], "caution": "The crystal's structure or ground state is in some doubt; see the notes after the results.", "values": {"mean_charges_e": {"Rb": 0.68, "Pu": 2.46, "O": -1.24}, "charges_of_unlike_sites_e": {"Rb1": 0.78, "Rb2": 0.58, "O1": -1.17, "O2": -1.31}, "mean_basin_volumes_Å3": {"Rb": 37.8, "Pu": 15.7, "O": 16.4}, "electrons_outside_the_atoms_per_formula_unit": 0.22}, "structure": {"cell": {"a": 12.935, "b": 3.607, "c": 11.348, "beta": 109.68}, "sites": [["Rb", "4i", 0.2208, 0, 0.8507], ["Rb", "4i", 0.4279, 0, 0.6848], ["Pu", "2a", 0, 0, 0], ["O", "4i", 0.1195, 0, 0.1625], ["O", "4i", 0.422, 0, 0.0656]], "relaxed_in": "r²SCAN+rVV10", "starting_structure": "a calculated one from the Alexandria database"}, "ground_state": {"method": "r²SCAN+rVV10", "program": "our DFT code", "energy_above_hull_meV_per_atom": 2, "magnetic_order": "antiferromagnetic"}, "notes_on_the_results": {"notes": ["The density has maxima away from the nuclei, whose 0.22 electrons per formula unit belong to no atom.", "The basins leave out 7% of the cell, where the density is under 0.001 electrons per bohr³ or belongs to no atom.", "The remaining notes are on the crystal's structure and ground state.", "The ground state's moments on plutonium are the spins alone, without the orbital moments that spin–orbit coupling brings. The real moments on plutonium, and their order, may be quite different, or they may vanish.", "r²SCAN puts the filled 5f levels of plutonium too high and the empty ones too low, which can close a gap. Such salts are usually insulators, so the real crystal may well have a gap."]}, "run_times": {"this_property": ["Our DFT code, r²SCAN+rVV10 single point with Bader charges (18 atoms, 216 k-points, spin-polarised): 7.1 min on 16 vCPUs (Intel Xeon)."]}}